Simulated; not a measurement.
{"formula": "Se2S", "space_group": "C2", "property": "point defect", "of": {"defect": "O on S's site"}, "method": {"name": "HSE06 supercell at one k-point, with the atoms held where r²SCAN+rVV10 left them after a search in PBEsol, and corrected for its size", "program": "VASP 6.6.1, with our DFT code for the band gap and the permittivities, and pydefect 0.10.1 for the correction"}, "notes": ["Charges from +2 to −2 were calculated, in a supercell of 48 atoms whose images lie 11.5 Å apart. There, at one mean-value k-point, away from Γ, VASP relaxed 19 defect structures with PBEsol, and then, with r²SCAN+rVV10, the best at each charge that the defect held. A relaxation stops, often at its first step in the second functional, once it is predicted to gain under 4 meV more in the first or 8 meV in the second, and that gain is counted. One that runs out of steps may have up to 50 meV left. The size correction (after Kumagai and Oba) uses a static permittivity of 6.5 to 12.2 by axis.", "An electron that might trap itself beside it wasn't sought. Only the nearest neighbours are listed, so longer bonds may be left out.", "The remaining notes are on the crystal's structure and ground state.", "The gap in r²SCAN+rVV10 is typically 20 to 30% too narrow, by our tests."], "caution": "Some of these results are doubtful; see the notes after them.", "structure": {"cell": {"a": 7.288, "b": 4.448, "c": 4.824, "beta": 90.69}, "sites": [["Se", "4c", 0.1148, 0, 0.3256], ["S", "2a", 0, 0.6933, 0]], "relaxed_in": "r²SCAN+rVV10", "starting_structure": "a calculated one from the Alexandria database"}, "values": {"host_band_gap_eV": 2.05, "stable_charges": [0, -1, -2], "transition_levels": [{"charges": "0/-1", "above_valence_band_eV": 1.84, "below_conduction_band_eV": 0.21}, {"charges": "-1/-2", "above_valence_band_eV": 1.9, "below_conduction_band_eV": 0.15}]}, "ground_state": {"method": "r²SCAN+rVV10", "program": "our DFT code", "energy_above_hull_meV_per_atom": 35, "magnetic_order": "none"}, "notes_on_the_results": {"notes": ["VASP then ran HSE06 on three of the defect's structures and on the perfect cell, with the atoms held. Those are the states that were stable in r²SCAN or might become so, and the hybrid hasn't tested any other charge. The valence-band top is the perfect cell's highest level, moved by r²SCAN's step from its k-point to the true top, and the gap of 2.0 eV is HSE06's by our DFT code.", "As the Fermi level rises through the gap, the defect's charge goes from 0 to −1, then −2. (0/−1) lies 1.84 eV above the valence-band top and 0.21 eV below the conduction-band bottom. (−1/−2) lies 1.90 eV above the valence-band top and 0.15 eV below the conduction-band bottom. No positive state was found to be stable in the gap.", "Counting from the valence-band top, the study from r²SCAN+rVV10's energies, in the same gap, has (0/−1) at 1.57 eV; (−1/−2) at 1.74 eV.", "At a charge of 0, it has 2 Se at 1.87 Å, where S had 2 Se at 2.24 Å, and lies 0.4 Å off the site. At a charge of −1, with one unpaired electron and 80% of the atoms' spin on one Se and one O, it has 1 Se at 1.72 Å, where S had 2 Se at 2.24 Å (of which 1 Se is now 2.66 Å away), and lies 0.7 Å off the site. At a charge of −2, it has 1 Se at 1.72 Å, where S had 2 Se at 2.24 Å (of which 1 Se is now 3.33 Å away), and lies 1.0 Å off the site.", "That near the conduction-band bottom, and at so high a charge, (−1/−2) may not lie in the gap at all, given the error of the correction for the cell's size.", "The charge −1 is stable by only 0.03 eV, which is within this method's error, so it may not be stable at all."], "on_the_method": {"known_error": "This sort of defect wasn't checked systematically, but donors' levels deeper than 0.1 eV were 0.3 eV from measured ones on average, and anion vacancies' 0.5 eV."}}, "run_times": {"this_property": ["Our DFT code, r²SCAN single point, 2 runs (3 atoms): 6 s (128 k-points) and 9 s (486 k-points) on 4 vCPUs (Intel Xeon).", "Our DFT code, r²SCAN single point with band energies, 3 runs (3 atoms, 128 k-points): from 6 s (bands at 27 k-points) to 11 s (bands at 215 k-points) on 4 vCPUs (Intel Xeon), summing to 24 s.", "Our DFT code, HSE06 single point with band energies (3 atoms, 180 k-points, bands at 7 k-points): 59 s on 16 vCPUs (Intel Xeon).", "Our DFT code, r²SCAN single point with band energies (3 atoms, 240 k-points, bands at 4 k-points): 4 s on 4 vCPUs (AMD EPYC).", "Our DFT code, r²SCAN DFPT Γ-point phonons, permittivity and Born charges with their ground state (3 atoms, 180 k-points, further k-points of its own for the field's response): 17 s on 16 vCPUs (Intel Xeon).", "pydefect, finite-size charge corrections, 20 runs: 2 to 4 s each on 4 vCPUs, summing to 45 s.", "Its runs, timed or not, include those on the perfect crystal, and the semilocal search for the defect's structures."]}}